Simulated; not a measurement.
{"formula": "Ta4MnPt5", "space_group": "P4/mmm", "property": "relaxed structure and formation energy", "method": {"name": "r²SCAN", "program": "dft", "known_error": "On magnetic metals in our tests, it missed measured formation enthalpies by 0.08 eV per atom and volumes by 2% on average. Its competing phases and elements may have used any of our builds. Put on one zero, their energies agreed within 0.13 meV per atom in nine of ten, but about one magnetic run in fifty ended in another state."}, "notes": ["A learned potential took the relaxation's first steps, and DFT finished it. No distortion of lower symmetry was looked for, except any that an order of spins or orbitals brings, so the crystal may be unstable against one.", "The values with spin–orbit coupling rest on a further run, with no atom moved and the spins started along c. All the others leave it out.", "The hull is built from a list of measured and predicted phases of these elements, in the same method. Most of those were relaxed by a learned potential and then loosely by DFT, which in a few left the potential's cell as it was.", "In our tests the cohesive energies of 22 transition metals missed by 0.4 eV per atom on average, and a compound carries its elements' errors in proportion.", "The states at the Fermi level are averaged over about 0.1 eV.", "A label such as Ta1 counts that element's sites, in the structure's order.", "The formation energy is relative to bcc Ta, antiferromagnetic δ-Mn (lower in r²SCAN than its usual form) and fcc Pt.", "Our list of phases has no other structure of this formula, so none was compared.", "r²SCAN can give a metal moments that are too large, or that the real one lacks, and can choose the wrong order."], "structure": {"cell": {"a": 2.813, "c": 20.041}, "sites": [["Ta", "2g", 0, 0, 0.1939], ["Ta", "2g", 0, 0, 0.3981], ["Mn", "1a", 0, 0, 0], ["Pt", "1d", 0.5, 0.5, 0.5], ["Pt", "2h", 0.5, 0.5, 0.0945], ["Pt", "2h", 0.5, 0.5, 0.2956]], "relaxed_in": "r²SCAN", "before_relaxation": {"source": "a calculated one from the Alexandria database", "space_group": "P4/mmm", "cell": {"a": 2.838, "c": 20.071}, "sites": [["Ta", "2g", 0, 0, 0.1931], ["Ta", "2g", 0, 0, 0.3978], ["Mn", "1a", 0, 0, 0], ["Pt", "1d", 0.5, 0.5, 0.5], ["Pt", "2h", 0.5, 0.5, 0.0943], ["Pt", "2h", 0.5, 0.5, 0.2955]]}}, "values": {"formation_energy_eV_per_atom": -0.701, "energy_above_hull_meV_per_atom": 3, "cohesive_energy_eV_per_atom": 7.05, "band_gap_eV": 0.0, "states_at_fermi_level_per_eV_per_atom": 0.35, "unenhanced_sommerfeld_coefficient_mJ_per_K2_per_mol_of_atoms": 0.82, "density_g_per_cm3": 18.37, "volume_Å3_per_atom": 15.85, "magnetic_order": "antiferromagnetic", "kind_of_order_is_decided_in_this_method": true, "net_moment_μB_per_formula_unit": 0.0, "formation_energy_with_spin_orbit_eV_per_atom": -0.695, "band_gap_with_spin_orbit_eV": 0.0, "states_at_fermi_level_with_spin_orbit_per_eV_per_atom": 0.37, "dimensions_of_bonding": 3, "is_polar": false, "nearest_neighbours_Å": {"Mn–Pt": 2.75, "Pt–Pt": 2.81, "Ta–Ta": 2.81}, "neighbours": {"Ta1": "4 Ta at 2.81 Å and 8 Pt (4 at 2.81 and 4 at 2.85 Å) [cuboctahedron]", "Ta2": "4 Ta at 2.81 Å and 8 Pt (4 at 2.85 and 4 at 2.86 Å) [cuboctahedron]", "Mn": "8 Pt at 2.75 Å and 4 Mn at 2.81 Å [cuboctahedron]", "Pt1": "4 Pt at 2.81 Å and 8 Ta at 2.85 Å [cuboctahedron]", "Pt2": "4 Mn at 2.75 Å, 4 Pt at 2.81 Å and 4 Ta at 2.81 Å [cuboctahedron]", "Pt3": "4 Pt at 2.81 Å and 8 Ta (4 at 2.85 and 4 at 2.86 Å) [cuboctahedron]"}, "shortest_distances_of_other_pairs_Å": {"Ta–Mn": 3.89}, "lowest_mixture_of_other_formulas": [{"formula": "TaPt", "space_group": "P4/mmm", "share_of_atoms": 0.8, "formation_energy_eV_per_atom": -0.69, "structure_is_by_analogy": true}, {"formula": "MnPt", "space_group": "P4/mmm", "share_of_atoms": 0.2, "formation_energy_eV_per_atom": -0.76, "structure_is_from": "the Materials Project"}], "energy_above_that_mixture_meV_per_atom": 3}, "run_times": {"relaxation_and_ground_state": ["The learned potential PET-OMat, first guess at the structure, which DFT may not use (10 atoms): 7 s on 4 vCPUs (AMD EPYC).", "r²SCAN single point, 8 runs (spin-polarised): from 10 s (10 atoms, 196 k-points, light settings) to 26 s (20 atoms, 98 k-points, light settings) on 4 vCPUs (AMD EPYC), summing to 2.0 min.", "r²SCAN single point, 10 runs (spin-polarised): from 12 s (20 atoms, 121 k-points, light settings) to 1.7 min (40 atoms, 324 k-points) on 16 vCPUs (AMD EPYC), summing to 5.7 min.", "r²SCAN relaxation, 4 runs (spin-polarised, 5 steps): from 12 s (10 atoms, 242 k-points) to 2.8 min (40 atoms, 324 k-points) on 16 vCPUs (AMD EPYC), summing to 5.3 min.", "r²SCAN single point with band energies (40 atoms, 324 k-points, bands at 69 k-points, spin-polarised): 2.8 min on 16 vCPUs (AMD EPYC).", "r²SCAN single point with density of states (40 atoms, 81 k-points, 648-point k-mesh for the density of states, spin-polarised): 1.8 min on 16 vCPUs (AMD EPYC).", "r²SCAN+SOC single point with density of states (40 atoms, 81 k-points, 648-point k-mesh for the density of states): 5.3 min on 16 vCPUs (AMD EPYC).", "Together these used 5.7 vCPU-hours."]}}